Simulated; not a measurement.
{"material": "amorphous Si₆₉H₂₃N₈ at 2.060 g/cm³", "family": "covalent amorphous films", "design": {"base": "Si", "second": "H", "second_percent": 23, "third": "N", "third_percent": 8, "fourth": null, "fourth_percent": 0, "packing": 90}, "nominal_atomic_percent": {"H": 23.0, "N": 8.0, "Si": 69.0}, "method": "One cell of this glass, which learned potentials quenched from the melt and DFT then relaxed. One cell's values scatter about the glass's. Springs hindered gas molecules from forming while it was hot, and where there is Si they also hinder any O from bonding to C or H. The density is an input. So fast a quench leaves far more dangling bonds than a real film has, and the composition may really crystallise or unmix. VASP then calculated the cells in r²SCAN+rVV10 at one k-point, without spin. A cell counts as relaxed if no force is over 0.15 eV/Å. A learned potential proposes how the ions follow a strain or a field, and directions in which it slides are pinned. That can leave one cell's modulus a fifth too high. The moduli are Voigt's averages, an upper bound. Neighbours are counted within 0.4 Å of the sum of their covalent radii but not across four-membered rings, and their means are over the atoms other than hydrogen. The mean bond length averages each kind of bond's median, and leaves out bonds to hydrogen. The formation energy is from the elements' crystals and molecules, whose runs had their own cutoff and k-meshes, with no correction. The electrons' responses are plain r²SCAN's. The spectrum is of independent electrons on a finer mesh, with the empty bands raised by HSE06's shift. The index is at 633 nm, from ε∞ in a finite field, with that spectrum's dispersion. A defect's absorption can pull a cell's index below √ε∞.", "check_against_measurements": {"summary": "Against measurements on deposited films, at their measured densities, this method's mean error, and its root-mean-square error in a change, were: Young's modulus 15% high and 31% (9 cases, and 4 with no value); index 31% high and 76% (10 cases, and 7 with no value); dielectric constant κ 4% low and 23% (13 cases, and 1 with no value). Over amorphous materials of all sorts, they were 1% high and 2% for 50 bond lengths, and 1% high and 13% for 53 coordination numbers. The index did no better than predicting no change. No formation energy or thermal conductivity was compared.", "properties": {"Young's modulus": {"bar": "missed, with an error in a change of 31%, against a bar of 22% and 143% for predicting no change", "least_change_taken_as_resolved": "37%"}, "dielectric constant κ": {"bar": "missed, with an error in a change of 23%, against a bar of 15% and 40% for predicting no change", "least_change_taken_as_resolved": "27%"}, "mean bond length": {"bar": "missed, with an error in a change of 2.7% among films, against a bar of 2% and 22% for predicting no change", "least_change_taken_as_resolved": "4%"}, "mean coordination number": {"bar": "missed, with an error in a change of 13% (15% among films), against a bar of 10% and 69% for predicting no change", "least_change_taken_as_resolved": "17%"}}, "failed": {"refractive index": "an error in a change of 76%, against a bar of 3.5% and 18% for predicting no change"}}, "atoms_in_the_cell": {"H": 27, "N": 9, "Si": 81}, "density_g_per_cm3": 2.06, "youngs_modulus_gpa": 77.704, "mean_coordination": 3.833, "mean_bond_length_angstrom": 2.278, "formation_energy_ev_per_atom": 0.078, "pressure_gpa": -0.376, "static_dielectric_constant": 12.479, "refractive_index": 3.701, "bulk_modulus_gpa": 50.331, "shear_modulus_gpa": 31.265, "electronic_dielectric_constant": 10.458, "hse06_gap_between_levels_at_gamma_ev": 0.867, "failures": [], "structure_from_the_learned_potential": {"cubic_cell_side_angstrom": 12.509, "positions_angstrom": {"H": [[10.546, 9.308, 6.561], [7.866, 0.789, 2.176], [2.221, 11.699, 0.81], [3.437, 1.645, 2.524], [0.002, 2.281, 4.977], [7.369, 11.514, 6.312], [2.558, 0.524, 5.261], [6.345, 1.068, 9.226], [8.738, 0.346, 4.886], [4.428, 2.193, 12.117], [4.495, 0.967, 6.493], [9.387, 10.66, 9.688], [2.91, 1.131, 10.961], [4.991, 12.066, 8.448], [0.617, 6.685, 9.236], [0.824, 2.03, 8.678], [10.648, 11.331, 7.845], [7.343, 3.449, 2.153], [4.832, 12.09, 4.666], [4.429, 11.859, 11.777], [0.218, 8.057, 4.835], [7.232, 11.366, 8.979], [10.43, 0.208, 10.109], [3.195, 10.398, 8.871], [8.864, 0.887, 7.818], [7.86, 2.135, 4.228], [2.682, 10.488, 12.298]], "N": [[1.233, 9.558, 7.382], [11.184, 2.683, 10.081], [0.874, 10.82, 9.976], [1.953, 11.16, 12.505], [9.559, 1.592, 8.051], [3.346, 2.361, 8.37], [8.455, 1.842, 10.618], [2.337, 0.581, 10.333], [1.869, 12.348, 7.779]], "Si": [[4.1, 2.368, 6.784], [1.796, 12.062, 6.077], [5.175, 10.658, 11.324], [12.349, 9.459, 10.321], [10.843, 1.727, 2.739], [0.785, 4.597, 5.796], [5.458, 9.003, 7.923], [4.549, 10.785, 4.0], [11.768, 9.222, 2.086], [7.566, 8.029, 12.293], [0.303, 11.161, 3.011], [6.173, 3.636, 6.376], [11.898, 7.477, 3.73], [10.137, 10.188, 10.887], [2.119, 2.242, 2.925], [4.522, 9.069, 5.756], [2.158, 4.509, 2.289], [9.473, 9.43, 1.854], [0.434, 8.097, 7.998], [7.947, 8.061, 5.212], [9.108, 0.861, 1.329], [2.065, 1.234, 8.762], [8.909, 5.038, 9.701], [0.362, 0.816, 2.036], [2.513, 3.109, 5.163], [6.951, 10.279, 0.26], [8.598, 2.516, 12.216], [5.057, 5.247, 12.226], [9.526, 7.935, 11.026], [1.263, 12.017, 11.183], [9.959, 6.89, 5.012], [2.95, 8.084, 2.664], [5.753, 7.089, 10.971], [1.807, 10.778, 8.535], [7.36, 4.818, 2.762], [3.433, 3.691, 9.532], [10.733, 4.532, 0.331], [7.3, 7.666, 7.467], [11.313, 4.42, 7.047], [10.001, 2.496, 6.624], [5.797, 10.991, 9.069], [1.566, 4.142, 11.022], [4.152, 7.717, 9.366], [9.145, 7.17, 8.828], [3.537, 4.913, 4.106], [5.107, 3.163, 11.185], [12.157, 11.786, 5.182], [5.778, 4.956, 4.455], [8.548, 11.476, 5.393], [0.187, 8.487, 0.021], [3.622, 5.735, 8.276], [10.873, 6.816, 7.231], [8.456, 4.799, 12.105], [7.127, 4.105, 8.586], [6.88, 2.252, 9.936], [9.155, 11.182, 0.342], [2.264, 9.801, 5.925], [8.146, 9.894, 3.745], [0.25, 5.24, 3.503], [2.726, 5.341, 0.19], [4.011, 8.579, 11.542], [0.039, 5.7, 10.263], [2.317, 7.651, 0.429], [5.879, 5.734, 7.623], [1.862, 6.449, 6.818], [12.135, 0.674, 12.378], [10.921, 4.061, 2.626], [10.514, 10.794, 6.467], [3.037, 7.102, 4.862], [11.068, 4.232, 9.302], [5.304, 7.835, 2.428], [11.328, 6.688, 11.961], [5.843, 7.262, 4.603], [6.652, 6.27, 1.111], [12.061, 2.839, 11.6], [6.168, 10.006, 2.493], [11.288, 1.418, 5.0], [9.258, 4.848, 4.075], [8.222, 3.097, 5.309], [2.328, 10.134, 3.562], [9.943, 1.542, 9.726]]}}, "structure_relaxed_by_dft": {"cubic_cell_side_angstrom": 12.509, "positions_angstrom": {"H": [[10.545, 9.239, 6.556], [7.812, 0.846, 2.113], [2.228, 11.677, 0.843], [3.396, 1.536, 2.467], [0.04, 2.203, 4.973], [7.352, 11.543, 6.253], [2.434, 0.514, 5.248], [6.395, 1.192, 9.055], [8.872, 0.287, 4.872], [4.498, 2.226, 12.092], [4.541, 0.896, 6.496], [9.279, 10.594, 9.754], [3.005, 1.091, 10.908], [4.916, 12.215, 8.654], [0.715, 6.646, 9.155], [0.844, 2.065, 8.625], [10.633, 11.235, 7.912], [6.987, 3.555, 2.291], [4.672, 12.368, 4.438], [4.462, 11.799, 11.963], [0.202, 7.983, 4.84], [7.215, 11.516, 9.075], [10.477, 0.155, 10.008], [3.244, 10.451, 8.89], [8.782, 0.939, 7.798], [7.885, 2.0, 4.148], [2.732, 10.531, 12.271]], "N": [[1.288, 9.536, 7.428], [11.206, 2.654, 10.041], [0.899, 10.826, 9.995], [1.991, 11.183, 12.5], [9.531, 1.6, 8.008], [3.384, 2.351, 8.332], [8.474, 1.776, 10.567], [2.342, 0.597, 10.316], [1.859, 12.346, 7.78]], "Si": [[4.143, 2.31, 6.745], [1.736, 12.027, 6.085], [5.212, 10.642, 11.405], [12.328, 9.497, 10.329], [10.825, 1.699, 2.751], [0.802, 4.522, 5.716], [5.449, 9.171, 8.023], [4.517, 10.95, 4.008], [11.76, 9.116, 2.079], [7.95, 8.105, 0.313], [0.232, 11.078, 3.029], [6.192, 3.647, 6.375], [11.863, 7.39, 3.746], [10.124, 10.193, 10.918], [2.066, 2.106, 2.874], [4.586, 9.369, 5.863], [2.124, 4.382, 2.175], [9.446, 9.381, 1.857], [0.428, 8.071, 7.959], [7.856, 8.042, 5.31], [9.107, 0.87, 1.334], [2.078, 1.248, 8.743], [8.948, 5.008, 9.627], [0.291, 0.724, 2.012], [2.509, 2.976, 5.117], [7.003, 10.287, 0.316], [8.749, 2.485, 12.134], [5.102, 5.295, 12.152], [9.574, 7.923, 11.129], [1.264, 12.051, 11.199], [9.867, 6.815, 5.031], [2.947, 8.063, 2.641], [5.862, 7.054, 10.793], [1.84, 10.789, 8.567], [7.186, 4.934, 2.843], [3.484, 3.704, 9.47], [10.802, 4.498, 0.271], [7.356, 7.9, 7.637], [11.319, 4.394, 6.975], [9.957, 2.49, 6.569], [5.781, 11.134, 9.188], [1.621, 4.088, 10.934], [3.92, 7.787, 9.276], [9.179, 7.215, 8.919], [3.559, 4.671, 3.96], [5.171, 3.183, 11.141], [12.102, 11.742, 5.203], [5.697, 5.147, 4.636], [8.574, 11.438, 5.394], [0.236, 8.451, 12.503], [3.631, 5.738, 8.173], [10.844, 6.794, 7.239], [8.53, 4.756, 12.036], [7.094, 4.184, 8.491], [6.938, 2.306, 9.863], [9.186, 11.216, 0.371], [2.307, 9.785, 5.957], [8.107, 9.844, 3.776], [0.234, 5.165, 3.446], [2.759, 5.295, 0.111], [4.103, 8.529, 11.46], [0.103, 5.659, 10.178], [2.388, 7.608, 0.384], [5.918, 6.191, 8.497], [1.881, 6.427, 6.716], [12.053, 0.635, 12.337], [10.88, 4.03, 2.579], [10.493, 10.73, 6.52], [3.007, 6.785, 4.664], [11.098, 4.193, 9.228], [5.277, 7.964, 2.494], [11.424, 6.644, 11.907], [5.621, 7.488, 4.731], [6.527, 6.408, 1.194], [12.122, 2.808, 11.562], [6.141, 10.127, 2.52], [11.287, 1.393, 5.005], [9.172, 4.794, 4.013], [8.159, 2.994, 5.224], [2.304, 10.085, 3.607], [9.972, 1.499, 9.668]]}}, "run_times": ["melt and quenches on learned NEPs in LAMMPS, and an anneal on PET-MAD-S 1.6, 6 runs (117 to 122 atoms): 4,908 to 8,279 s each on 4 vCPUs (AMD EPYC).", "r²SCAN+rVV10 relaxation in VASP, 6 runs (117 to 122 atoms): 880 to 2,607 s each on 16 vCPUs (AMD EPYC, Intel Xeon).", "r²SCAN response to a field in VASP, 4 runs (117 to 122 atoms): 1,360 to 2,689 s each on 16 vCPUs (AMD EPYC, Intel Xeon).", "r²SCAN+rVV10 force constants in VASP, 4 runs (117 to 122 atoms): 666 to 1,088 s each on 16 vCPUs (AMD EPYC, Intel Xeon).", "r²SCAN+rVV10 elastic constants in VASP, 6 runs (117 to 122 atoms): 1,036 to 2,330 s each on 16 vCPUs (AMD EPYC).", "HSE06 levels in VASP, 4 runs (117 to 122 atoms): 104 to 165 s each on 16 vCPUs (AMD EPYC).", "r²SCAN optical spectrum in VASP, 4 runs (117 to 122 atoms): 689 to 1,137 s each on 16 vCPUs (AMD EPYC)."]}